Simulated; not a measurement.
{"formula": "NbNi2Rh6", "space_group": "C2/m", "property": "Bader charges", "method": {"name": "r²SCAN, with Bader's analysis of the density", "program": "our DFT code", "known_error": "In our tests on over 100 crystals, our DFT code's and VASP's mean charges of an element differed by 0.01 e in the median, and by about 0.3 e at most, in perchlorates, where our DFT code's match a calculation with all the electrons."}, "notes": ["Sites are numbered by element in the order of the structure's list, and are given only where an element's atoms differ by 0.05 e or more.", "A Bader charge is not an oxidation state: in a salt it's usually smaller, and in an alloy it also counts how the atoms share the space.", "Our own script averages the atoms' charges, and gives any maximum of the density on a bond between two like atoms of a non-metal or metalloid to those atoms.", "Electrons between the atoms, as in an electride, count as an atom's unless the density has a maximum there.", "The remaining notes are on the crystal's structure and ground state.", "r²SCAN can give a metal moments that are too large, or that the real one lacks, and can choose the wrong order."], "caution": "The crystal's structure or ground state is in some doubt; see the notes after the results.", "values": {"mean_charges_e": {"Nb": 1.46, "Ni": 0.05, "Rh": -0.26}, "charges_of_unlike_sites_e": {"Rh1": -0.21, "Rh2": -0.48, "Rh3": -0.08}, "mean_basin_volumes_Å3": {"Nb": 11.8, "Ni": 11.0, "Rh": 14.6}}, "structure": {"cell": {"a": 8.391, "b": 3.79, "c": 7.985, "beta": 107.18}, "sites": [["Nb", "2a", 0, 0, 0], ["Ni", "4i", 0.327, 0, 0.774], ["Rh", "4i", 0.006, 0, 0.33], ["Rh", "4i", 0.3358, 0, 0.1153], ["Rh", "4i", 0.3348, 0, 0.4475]], "relaxed_in": "r²SCAN", "starting_structure": "a calculated one from the Alexandria database"}, "ground_state": {"method": "r²SCAN", "program": "our DFT code", "energy_above_hull_meV_per_atom": 75, "magnetic_order": "ferromagnetic", "kind_of_order_is_decided_in_this_method": false}, "notes_on_the_results": {"notes": ["The remaining notes are on the crystal's structure and ground state.", "The magnetic order is undecided, since the lowest states are too close to rank with confidence."]}, "run_times": {"this_property": ["Our DFT code, r²SCAN single point with Bader charges (9 atoms, 784 k-points, spin-polarised): 82 s on 16 vCPUs (AMD EPYC)."]}}